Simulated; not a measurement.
{"material": "amorphous Al₀.₈Ca₀.₂O₁.₄ on GaN", "family": "amorphous insulators on GaN and silicon carbide", "design": {"channel": "GaN", "host": "Al", "guest": "Ca", "share": 0.2, "nitrogen": 0}, "what": "one cell of amorphous Al₀.₈Ca₀.₂O₁.₄", "formula": "Al40Ca10O70", "method": "Quenched from the melt with the learned potential PET-MAD, which also gave the vibrations, and relaxed with its cell in r²SCAN (our DFT code). The gap with vibrations is from one snapshot, so its difference from the gap at rest is noisy. A gap is at Γ. It passes over one filled level for every 20 anions, and up to as many empty ones that are spread over fewer than ten atoms. Our DFT code is version 0.2.0, and VASP is version 6.6.1, in our patched build r10. PET-MAD gives forces in two ways, as the gradient of its energy and by a quicker direct prediction, which needn't agree with it. This cell was quenched with the gradient, and the glasses in the method's own check against measurements with the direct forces. The optical permittivity is from r²SCAN in VASP.", "check_against_measurements": {"summary": "Barriers for holes were compared with 18 photoemission values from three groups, mostly of simple oxides on GaN. A change of insulator within one group's values was 0.63 eV off, against 1.03 eV for predicting no change, but among the metal oxides alone it was hardly better than predicting no change. Barriers for electrons failed the same check (1.6 eV off, no better than no change), and oxynitrides, the interface's own dipole and the other properties are unchecked.", "properties": {"barrier for holes": {"bar": "missed, with an error in a change of 0.63 eV, where 0.5 was allowed and predicting no change gives 1.03", "least_change_taken_as_resolved": "0.65 eV"}}, "failed": {"barrier for electrons": "an error in a change of 1.63 eV, against a bar of 0.50 and 1.60 for predicting no change"}}, "known_limit": "Against 12 measured cases on GaN and SiC, ten of this method's conduction edges were within about 0.8 eV, as often high as low. MgO's was about 3 eV too low, and that of an oxide of Al and Ti 1.5 eV too high. So a change in the barrier for electrons between insulators was no better than predicting none.", "caveats": ["By our own rule, a cell is partly crystallised if its cations' strongest Bragg peak is over half a perfect crystal's. Glassy ones have 0.15 to 0.4 of it, and some lie between.", "The hybrid's gaps of these glasses can miss those of real films by about 2 eV either way. Silica's is 9.9 eV against a measured 8.9 (Afanas'ev and Stesmans, 2000), and MgO's barriers on GaN are 2.3 eV for holes and 0.1 for electrons, against a measured 1.2 and 2.8 (Supardan and colleagues, 2019)."], "quench_ps": 13.8, "partly_crystallised": false, "density_g_cm3": 2.832, "optical_permittivity_zz": 2.689, "gap_ev": {"r2scan": 4.183, "hse06": 5.243, "dielectric_dependent_pbe0": 7.164, "dielectric_dependent_pbe0_with_vibrations": 7.182}, "cations": {"Al": {"anions_around": 4.325, "median_bond_angstrom": 1.784}, "Ca": {"anions_around": 5.8, "median_bond_angstrom": 2.421}}, "largest_force_left_ev_angstrom": 0.039, "structure_from_learned_potential": {"lattice_angstrom": [[11.527, 0.0, 0.0], [0.0, 11.527, 0.0], [0.0, 0.0, 11.527]], "sites_fractional": [["Ca", 0.8477, 0.0897, 0.7221], ["Al", 0.0693, 0.4829, 0.0631], ["Al", 0.5963, 0.8879, 0.7711], ["Al", 0.0756, 0.0755, 0.8491], ["Ca", 0.6037, 0.7554, 0.0486], ["O", 0.7521, 0.8955, 0.7517], ["O", 0.5683, 0.7668, 0.8518], ["O", 0.1769, 0.0456, 0.6008], ["O", 0.7029, 0.3683, 0.0051], ["Al", 0.2703, 0.9159, 0.2663], ["O", 0.2225, 0.4901, 0.0129], ["Al", 0.4143, 0.2721, 0.078], ["O", 0.0987, 0.6241, 0.8528], ["O", 0.0045, 0.8991, 0.5405], ["Al", 0.6461, 0.3412, 0.4656], ["Al", 0.6266, 0.5454, 0.2929], ["O", 0.828, 0.0489, 0.1671], ["Al", 0.9896, 0.3482, 0.7874], ["O", 0.4631, 0.419, 0.1076], ["Al", 0.7972, 0.9028, 0.1961], ["O", 0.2191, 0.0367, 0.8707], ["O", 0.0458, 0.4033, 0.9292], ["O", 0.1776, 0.9, 0.3814], ["O", 0.193, 0.8016, 0.7104], ["O", 0.2328, 0.2794, 0.5606], ["O", 0.8746, 0.6818, 0.9275], ["Al", 0.2269, 0.7046, 0.8231], ["O", 0.9508, 0.629, 0.3465], ["Al", 0.282, 0.4691, 0.1556], ["O", 0.916, 0.5088, 0.0985], ["O", 0.7254, 0.6441, 0.7116], ["O", 0.3032, 0.0597, 0.2353], ["Al", 0.7722, 0.4969, 0.6777], ["O", 0.6884, 0.6205, 0.4043], ["O", 0.1923, 0.8553, 0.1512], ["O", 0.6126, 0.2263, 0.7756], ["O", 0.9666, 0.0824, 0.9595], ["O", 0.2952, 0.505, 0.5764], ["Al", 0.5834, 0.3508, 0.6859], ["Al", 0.5991, 0.4712, 0.0582], ["O", 0.552, 0.2505, 0.5452], ["Ca", 0.8829, 0.1609, 0.3208], ["Ca", 0.1781, 0.2761, 0.3241], ["Al", 0.4842, 0.1518, 0.8152], ["Al", 0.2929, 0.5427, 0.431], ["Ca", 0.3167, 0.9805, 0.0195], ["Al", 0.1101, 0.9935, 0.4761], ["Al", 0.8323, 0.6349, 0.4461], ["Al", 0.8127, 0.397, 0.111], ["O", 0.4079, 0.8411, 0.2547], ["O", 0.5307, 0.8863, 0.6334], ["O", 0.2989, 0.567, 0.8077], ["O", 0.4126, 0.1318, 0.6788], ["Al", 0.8024, 0.7711, 0.6806], ["O", 0.3817, 0.2396, 0.3992], ["O", 0.7827, 0.2828, 0.4458], ["Al", 0.1079, 0.1889, 0.5941], ["Al", 0.5998, 0.6203, 0.813], ["O", 0.1412, 0.4996, 0.4406], ["O", 0.5939, 0.5812, 0.9605], ["O", 0.5035, 0.597, 0.6938], ["O", 0.4297, 0.364, 0.6895], ["Al", 0.6264, 0.0252, 0.9931], ["Al", 0.9538, 0.6215, 0.8133], ["O", 0.4923, 0.2228, 0.2046], ["Al", 0.718, 0.2927, 0.8728], ["Al", 0.5364, 0.9309, 0.2377], ["O", 0.3359, 0.4552, 0.3124], ["O", 0.0596, 0.1339, 0.4365], ["O", 0.8068, 0.7717, 0.5259], ["O", 0.0003, 0.9596, 0.7763], ["Ca", 0.5482, 0.7059, 0.5383], ["O", 0.8857, 0.7913, 0.1345], ["Ca", 0.5916, 0.0493, 0.5367], ["O", 0.568, 0.4124, 0.3544], ["Al", 0.9025, 0.3718, 0.4827], ["Al", 0.3833, 0.51, 0.6981], ["O", 0.1247, 0.4604, 0.2077], ["Ca", 0.0318, 0.7979, 0.2724], ["Ca", 0.8872, 0.8846, 0.9299], ["O", 0.6701, 0.435, 0.789], ["O", 0.7233, 0.1452, 0.9628], ["Al", 0.4074, 0.6872, 0.2647], ["O", 0.3847, 0.6616, 0.4137], ["Al", 0.0357, 0.5023, 0.3258], ["Al", 0.8562, 0.1397, 0.0486], ["O", 0.2872, 0.3058, 0.1572], ["Al", 0.8602, 0.912, 0.48], ["O", 0.661, 0.8513, 0.2388], ["Al", 0.3903, 0.2502, 0.5764], ["O", 0.884, 0.912, 0.3327], ["O", 0.8616, 0.5122, 0.536], ["O", 0.8517, 0.2734, 0.8033], ["O", 0.535, 0.6318, 0.2106], ["Al", 0.212, 0.7208, 0.0775], ["O", 0.0732, 0.6543, 0.087], ["O", 0.5205, 0.0279, 0.3546], ["Al", 0.0518, 0.8531, 0.6823], ["O", 0.9073, 0.4889, 0.7565], ["O", 0.2746, 0.7729, 0.9493], ["O", 0.4308, 0.197, 0.9504], ["O", 0.515, 0.9868, 0.0953], ["Al", 0.1578, 0.4176, 0.5835], ["O", 0.5441, 0.0109, 0.8546], ["O", 0.2968, 0.6332, 0.1741], ["Al", 0.4216, 0.1271, 0.3005], ["O", 0.7207, 0.9095, 0.0146], ["O", 0.9483, 0.7403, 0.7131], ["Al", 0.9206, 0.6609, 0.0687], ["O", 0.968, 0.3695, 0.3464], ["O", 0.7882, 0.0305, 0.5369], ["O", 0.1335, 0.4164, 0.734], ["Al", 0.4437, 0.348, 0.2894], ["O", 0.6626, 0.4351, 0.582], ["Ca", 0.3117, 0.9651, 0.7086], ["Al", 0.1739, 0.4847, 0.8653], ["O", 0.7034, 0.4839, 0.179], ["O", 0.0514, 0.1911, 0.7443], ["O", 0.0169, 0.3272, 0.5742], ["O", 0.8797, 0.2655, 0.134]]}, "structure_after_r2scan": {"lattice_angstrom": [[11.489, 0.082, 0.069], [0.082, 11.521, -0.12], [0.069, -0.12, 11.519]], "sites_fractional": [["Ca", 0.8436, 0.088, 0.7265], ["Al", 0.0707, 0.4839, 0.064], ["Al", 0.5944, 0.8871, 0.7731], ["Al", 0.0761, 0.0745, 0.8479], ["Ca", 0.6102, 0.7561, 0.0486], ["O", 0.7501, 0.8935, 0.753], ["O", 0.5652, 0.7675, 0.8533], ["O", 0.1798, 0.0431, 0.598], ["O", 0.7014, 0.3701, 0.004], ["Al", 0.2668, 0.9206, 0.2667], ["O", 0.2242, 0.4936, 0.0128], ["Al", 0.4139, 0.2738, 0.0767], ["O", 0.0981, 0.6237, 0.8532], ["O", 0.0034, 0.8974, 0.5425], ["Al", 0.6495, 0.3405, 0.4627], ["Al", 0.6263, 0.5485, 0.2943], ["O", 0.8278, 0.0487, 0.165], ["Al", 0.9927, 0.3464, 0.7874], ["O", 0.4621, 0.4208, 0.1123], ["Al", 0.7979, 0.906, 0.2022], ["O", 0.2203, 0.0338, 0.8682], ["O", 0.0489, 0.4029, 0.9296], ["O", 0.1738, 0.8935, 0.3798], ["O", 0.1933, 0.7977, 0.7084], ["O", 0.2345, 0.2756, 0.5613], ["O", 0.8728, 0.6826, 0.9283], ["Al", 0.2257, 0.7029, 0.8216], ["O", 0.9498, 0.627, 0.3466], ["Al", 0.283, 0.4704, 0.1556], ["O", 0.916, 0.5102, 0.0964], ["O", 0.7253, 0.6423, 0.7137], ["O", 0.2942, 0.0676, 0.2499], ["Al", 0.7734, 0.4947, 0.6782], ["O", 0.6877, 0.621, 0.4076], ["O", 0.1927, 0.8595, 0.1489], ["O", 0.6187, 0.2211, 0.7694], ["O", 0.9666, 0.0834, 0.9597], ["O", 0.3013, 0.498, 0.5741], ["Al", 0.5874, 0.3467, 0.6831], ["Al", 0.5966, 0.4742, 0.0593], ["O", 0.5558, 0.2506, 0.5421], ["Ca", 0.8879, 0.1606, 0.3169], ["Ca", 0.1798, 0.2665, 0.3177], ["Al", 0.4858, 0.1538, 0.8102], ["Al", 0.2921, 0.5444, 0.4328], ["Ca", 0.3149, 0.9681, 0.013], ["Al", 0.1083, 0.9901, 0.4768], ["Al", 0.8322, 0.6333, 0.4479], ["Al", 0.8124, 0.3996, 0.1078], ["O", 0.4052, 0.8448, 0.2544], ["O", 0.5276, 0.8843, 0.636], ["O", 0.2999, 0.5656, 0.8075], ["O", 0.4167, 0.1302, 0.6731], ["Al", 0.8015, 0.7682, 0.6813], ["O", 0.3853, 0.2482, 0.3999], ["O", 0.7876, 0.2829, 0.4413], ["Al", 0.1097, 0.187, 0.594], ["Al", 0.5969, 0.6203, 0.8134], ["O", 0.1409, 0.5029, 0.4459], ["O", 0.5889, 0.5809, 0.9601], ["O", 0.5034, 0.5961, 0.6933], ["O", 0.433, 0.3612, 0.6926], ["Al", 0.6217, 0.0276, 0.9926], ["Al", 0.9534, 0.6203, 0.8132], ["O", 0.4898, 0.2237, 0.2032], ["Al", 0.7178, 0.2935, 0.8709], ["Al", 0.5334, 0.9331, 0.2371], ["O", 0.3364, 0.4586, 0.3109], ["O", 0.058, 0.1305, 0.4387], ["O", 0.8075, 0.7713, 0.5272], ["O", 0.0001, 0.9582, 0.7763], ["Ca", 0.5441, 0.7053, 0.5397], ["O", 0.8824, 0.7923, 0.1364], ["Ca", 0.5887, 0.0483, 0.5403], ["O", 0.5719, 0.4142, 0.3538], ["Al", 0.9073, 0.369, 0.4826], ["Al", 0.3857, 0.5072, 0.6974], ["O", 0.1256, 0.4651, 0.2077], ["Ca", 0.0312, 0.7942, 0.2721], ["Ca", 0.8854, 0.8859, 0.9303], ["O", 0.6703, 0.4318, 0.7882], ["O", 0.7206, 0.1453, 0.9625], ["Al", 0.4047, 0.6909, 0.267], ["O", 0.3808, 0.665, 0.4158], ["Al", 0.0385, 0.5007, 0.3295], ["Al", 0.853, 0.1405, 0.0482], ["O", 0.2833, 0.3069, 0.1513], ["Al", 0.859, 0.9119, 0.4837], ["O", 0.6602, 0.855, 0.2371], ["Al", 0.3923, 0.2515, 0.5746], ["O", 0.8834, 0.9157, 0.3358], ["O", 0.8632, 0.511, 0.5354], ["O", 0.8544, 0.273, 0.805], ["O", 0.5347, 0.6351, 0.2136], ["Al", 0.2117, 0.7205, 0.0777], ["O", 0.072, 0.6577, 0.0889], ["O", 0.5181, 0.0308, 0.3555], ["Al", 0.0512, 0.849, 0.6818], ["O", 0.9079, 0.487, 0.7568], ["O", 0.2722, 0.7716, 0.9485], ["O", 0.4358, 0.2079, 0.9441], ["O", 0.5099, 0.9904, 0.0965], ["Al", 0.1601, 0.4152, 0.5832], ["O", 0.5395, 0.0124, 0.8547], ["O", 0.2955, 0.6366, 0.176], ["Al", 0.4206, 0.1315, 0.3022], ["O", 0.7157, 0.9108, 0.0078], ["O", 0.9482, 0.7372, 0.7129], ["Al", 0.9197, 0.6619, 0.0684], ["O", 0.9784, 0.3649, 0.348], ["O", 0.7837, 0.0286, 0.5444], ["O", 0.1362, 0.4158, 0.7338], ["Al", 0.4471, 0.3522, 0.2898], ["O", 0.6658, 0.4324, 0.5818], ["Ca", 0.3147, 0.9627, 0.7031], ["Al", 0.1758, 0.4838, 0.8654], ["O", 0.7034, 0.489, 0.1772], ["O", 0.0552, 0.1903, 0.7455], ["O", 0.0185, 0.3258, 0.5766], ["O", 0.8761, 0.2669, 0.1336]]}, "run_times": ["r²SCAN and HSE06 on the channel's crystal in our DFT code (4 atoms): 11 s on 16 vCPUs (Intel Xeon).", "melt and quench of the insulator on the channel with PET-MAD, 10 runs (309 atoms): 784 to 3,010 s each on 16 vCPUs (AMD EPYC, Intel Xeon).", "r²SCAN relaxation of the stack in our DFT code, 10 runs (399 atoms): 341 to 1,289 s each on 16 vCPUs (AMD EPYC, Intel Xeon).", "melt, quench and vibrations of the glass with PET-MAD, on its energy's gradient, 6 runs (120 atoms): 3,834 to 4,713 s each on 4 vCPUs (AMD EPYC, Intel Xeon).", "r²SCAN relaxation of the glass in our DFT code, 6 runs (120 atoms): 92 to 249 s each on 16 vCPUs (AMD EPYC, Intel Xeon).", "levels of the glass in our DFT code, once with HSE06 and twice with dielectric-dependent PBE0, 6 runs (120 atoms): 157 to 395 s each on 16 vCPUs (AMD EPYC, Intel Xeon)."]}